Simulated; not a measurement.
{"formula": "C7H7MgNO6", "space_group": "C2/c", "property": "Bader charges", "method": {"name": "r²SCAN+rVV10, with Bader's analysis of the density", "program": "our DFT code", "known_error": "In our tests on over 100 crystals, our DFT code's and VASP's mean charges of an element differed by 0.01 e in the median, and by about 0.3 e at most, in perchlorates, where our DFT code's match a calculation with all the electrons."}, "notes": ["Sites are numbered by element in the order of the structure's list, and are given only where an element's atoms differ by 0.05 e or more.", "A Bader charge is not an oxidation state: in a salt it's usually smaller, and in an alloy it also counts how the atoms share the space.", "Our own script averages the atoms' charges, and gives any maximum of the density on a bond between two like atoms of a non-metal or metalloid to those atoms.", "The remaining notes are on the crystal's structure and ground state.", "The gap in r²SCAN+rVV10 is typically 20 to 30% too narrow, by our tests."], "structure": {"cell": {"a": 9.878, "b": 12.023, "c": 7.066, "beta": 107.09}, "sites": [["N", "4e", 0, 0.1515, 0.25], ["H", "4e", 0, 0.8289, 0.25], ["H", "8f", 0.0757, 0.3992, 0.6255], ["H", "8f", 0.1184, 0.2743, 0.61], ["H", "8f", 0.1974, 0.1419, 0.2089], ["Mg", "4e", 0, 0.3415, 0.25], ["C", "4e", 0, 0.9191, 0.25], ["C", "8f", 0.1111, 0.0937, 0.2314], ["C", "8f", 0.1183, 0.0219, 0.7381], ["C", "8f", 0.2487, 0.4211, 0.2673], ["O", "8f", 0.047, 0.3308, 0.5479], ["O", "8f", 0.139, 0.4788, 0.2522], ["O", "8f", 0.2459, 0.317, 0.2851]], "relaxed_in": "r²SCAN+rVV10", "starting_structure": "a measured one from the Crystallography Open Database"}, "values": {"mean_charges_e": {"N": -1.37, "H": 0.42, "Mg": 1.77, "C": 0.64, "O": -1.31}, "charges_of_unlike_sites_e": {"H1": 0.13, "H2": 0.65, "H3": 0.64, "H4": 0.13, "C1": -0.03, "C2": 0.55, "C3": -0.01, "C4": 1.73}, "mean_basin_volumes_Å3": {"N": 13.9, "H": 3.1, "Mg": 4.9, "C": 8.1, "O": 16.6}}, "ground_state": {"method": "r²SCAN+rVV10", "program": "our DFT code", "energy_above_hull_meV_per_atom": 145, "magnetic_order": "none"}, "run_times": {"this_property": ["Our DFT code, r²SCAN+rVV10 single point with Bader charges (44 atoms, 96 k-points): 24 s on 16 vCPUs (AMD EPYC)."]}}